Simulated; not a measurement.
{"formula": "Ba3Au8", "space_group": "Immm", "property": "Bader charges", "method": {"name": "r²SCAN, with Bader's analysis of the density", "program": "our DFT code", "known_error": "In our tests on over 100 crystals, our DFT code's and VASP's mean charges of an element differed by 0.01 e in the median, and by about 0.3 e at most, in perchlorates, where our DFT code's match a calculation with all the electrons."}, "notes": ["Sites are numbered by element in the order of the structure's list, and are given only where an element's atoms differ by 0.05 e or more.", "A Bader charge is not an oxidation state: in a salt it's usually smaller, and in an alloy it also counts how the atoms share the space.", "Our own script averages the atoms' charges, and gives any maximum of the density on a bond between two like atoms of a non-metal or metalloid to those atoms.", "Electrons between the atoms, as in an electride, count as an atom's unless the density has a maximum there.", "The values leave out spin–orbit coupling."], "structure": {"cell": {"a": 4.359, "b": 4.727, "c": 28.581}, "sites": [["Ba", "2a", 0, 0, 0], ["Ba", "4j", 0.5, 0, 0.3495], ["Au", "4i", 0, 0, 0.2544], ["Au", "4i", 0, 0, 0.4515], ["Au", "4j", 0.5, 0, 0.098], ["Au", "4j", 0.5, 0, 0.1929]], "relaxed_in": "r²SCAN", "starting_structure": "a calculated one from the Alexandria database"}, "values": {"mean_charges_e": {"Ba": 1.4, "Au": -0.53}, "charges_of_unlike_sites_e": {"Au1": -0.33, "Au2": -0.66, "Au3": -0.64, "Au4": -0.48}, "mean_basin_volumes_Å3": {"Ba": 26.4, "Au": 26.9}}, "ground_state": {"method": "r²SCAN", "program": "our DFT code", "energy_above_hull_meV_per_atom": 24, "magnetic_order": "none"}, "run_times": {"this_property": ["Our DFT code, r²SCAN single point with Bader charges (11 atoms, 288 k-points): 51 s on 4 vCPUs (AMD EPYC)."]}}